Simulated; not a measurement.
{"formula": "Sr2Pt4Zn3In", "space_group": "P-4m2", "property": "plasma frequency and Fermi velocity", "method": {"name": "r²SCAN", "program": "The DFT code and BoltzTraP2 26.3.1", "known_error": "In our tests on 28 metals, its plasma frequencies missed the measured ones by 13% in the median and were mostly too high, most of all in the magnets Fe and FeSn, at 1.7 and 2.6 times the measured."}, "notes": ["BoltzTraP2 interpolated the bands from 252 irreducible k-points. The sums over the Fermi surface are at 300 K, without spin–orbit coupling. The plasma frequency is Drude's, unscreened. All electrons are taken to have one mean free path λ, which isn't calculated. Correlations that make electrons heavier are left out."], "structure": {"cell": {"a": 4.323, "c": 10.825}, "sites": [["Sr", "2g", 0, 0.5, 0.2343], ["Pt", "1a", 0, 0, 0], ["Pt", "1b", 0.5, 0.5, 0], ["Pt", "2g", 0, 0.5, 0.6432], ["Zn", "1c", 0.5, 0.5, 0.5], ["Zn", "2g", 0, 0.5, 0.8759], ["In", "1d", 0, 0, 0.5]], "relaxed_in": "r²SCAN", "starting_structure": "a calculated one from the Alexandria database"}, "values": {"plasma_frequency_eV": 4.24, "rms_fermi_velocity_1e5_m_per_s": 6.57, "resistivity_times_mean_free_path_1e-16_ohm_m2": 19.0, "lowest_plasma_frequency_eV": 3.56, "highest_plasma_frequency_eV": 4.54, "resistivity_times_mean_free_path_along_best_axis_1e-16_ohm_m2": 16.6, "resistivity_times_mean_free_path_along_worst_axis_1e-16_ohm_m2": 27.0}, "ground_state": {"method": "r²SCAN", "program": "dft", "energy_above_hull_meV_per_atom": 30, "magnetic_order": "none"}, "notes_on_the_results": {"notes": ["The plasma frequency is 4.54 eV in the ab plane and 3.56 along c, with a root mean square of 4.24. On their own k-mesh, these sums have 0.32 states per eV and atom at the Fermi level.", "The resistivity times λ is 16.6 × 10⁻¹⁶ Ω m² in the ab plane and 27.0 along c, with a harmonic mean of 19.0."]}, "run_times": {"this_property": ["r²SCAN single point with band energies (10 atoms, 256 k-points, bands at 50 k-points): 35 s on 4 vCPUs (AMD EPYC).", "r²SCAN single point with band energies, 4 runs (10 atoms, 256 k-points): from 14 s (bands at 105 k-points) to 32 s (bands at 320 k-points) on 16 vCPUs (AMD EPYC), summing to 95 s.", "BoltzTraP2, band interpolation and Boltzmann transport, 3 runs (10 atoms, 7 bands): from 10 s (105 irreducible k-points) to 11 s (50 irreducible k-points) on 4 vCPUs (AMD EPYC), summing to 31 s.", "Together these used 30 vCPU-minutes."]}}